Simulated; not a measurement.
{"formula": "LaAgIn2", "space_group": "Cmcm", "property": "electric field gradients and quadrupole couplings", "method": {"name": "r²SCAN", "program": "dft", "known_error": "In our tests on 74 crystals, 83 quadrupole couplings of various elements lay typically 10% from the measured ones, and within 25% four times in five, though small ones can be far off."}, "notes": ["The gradients are for atoms at rest. Vzz is the tensor's principal value of largest size. A coupling is the size of eQVzz/h, for the isotope's tabulated quadrupole moment Q (Stone, IAEA, INDC(NDS)-0833, 2021).", "Spin–orbit coupling is left out, which can move the gradients at and beside In. In our tests it moved some heavy elements' by next to nothing, and Bi's in Bi₂Se₃ by over half."], "caution": "Some of these results are doubtful; see the notes after them.", "values": {"sites": {"La": {"Vzz_1e21_V_per_m2": -2.15, "asymmetry": 0.96, "isotope": "139La", "quadrupole_coupling_size_MHz": 10.7, "highest_NQR_line_MHz": 2.07}, "Ag": {"Vzz_1e21_V_per_m2": 1.15, "asymmetry": 0.03}, "In": {"Vzz_1e21_V_per_m2": 4.3, "asymmetry": 0.34, "Vzz_axis": "at 80° to its shortest bond (to In)", "isotope": "115In", "quadrupole_coupling_size_MHz": 80.2, "highest_NQR_line_MHz": 13.2}}}, "structure": {"cell": {"a": 4.893, "b": 11.24, "c": 7.319}, "sites": [["La", "4c", 0, 0.0923, 0.25], ["Ag", "4c", 0, 0.7998, 0.25], ["In", "8f", 0, 0.3733, 0.0501]], "relaxed_in": "r²SCAN", "starting_structure": "a calculated one from the Alexandria database"}, "ground_state": {"method": "r²SCAN", "program": "dft", "energy_above_hull_meV_per_atom": 6, "magnetic_order": "none"}, "notes_on_the_results": {"notes": ["By Löwdin's projections, In's p orbital along the axis of Vzz holds 0.72 electrons, and the two across it 0.80 each on average. These counts move charge from anions to cations, so they compare only between sites with like neighbours, and to about 0.03 electron. In our tests an imbalance of under 0.2 electron followed the gradient poorly.", "At La and Ag, a coarser mesh of k-points may change the gradient by up to a quarter, or by 0.04 × 10²¹ V/m² where it is small.", "Where the asymmetry is near 1, Vzz's sign and axis say little."]}, "run_times": {"this_property": ["r²SCAN single point with electric field gradients, 2 runs (8 atoms): 14 s (960 k-points) and 23 s (2,160 k-points) on 16 vCPUs (AMD EPYC).", "r²SCAN single point (8 atoms, 480 k-points): 41 s on 4 vCPUs (AMD EPYC).", "Together these used 13 vCPU-minutes."]}}